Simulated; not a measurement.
{"formula": "Ca3Ge(SO4)2(OH)6·3H2O", "space_group": "P6_3/mmc", "property": "dielectric response", "method": {"name": "r²SCAN perturbation theory, at 0 K", "program": "dft"}, "notes": ["Harmonic stretches of bonds to H lie several per cent above the real ones.", "Any group that turns in the real crystal, and would add to the static permittivity, is held here in one orientation.", "The indices and the reflectance, at normal incidence, hold well below the gap and above the vibrations, and the polarisability is by Clausius and Mossotti's relation. A single permittivity is a mean over directions, and the single index and the reflectance follow from the mean electronic permittivity. The principal indices are listed lowest first, and the birefringence is their spread.", "Tensors have x along a and y in the plane of a and b, and a Born tensor is that of the atom at its site's listed position, with a row for each direction of the field. An element's sites are numbered in the structure's order.", "The listed frequencies are harmonic, at Γ and transverse, with each degenerate set given once. Stability away from Γ wasn't calculated.", "The remaining notes are on the crystal's structure and ground state.", "The gap in r²SCAN is typically 20 to 30% too narrow, by our tests."], "structure": {"cell": {"a": 8.486, "c": 10.824}, "sites": [["Ca", "6h", 0.1517, 0.3034, 0.25], ["Ge", "2a", 0, 0, 0], ["H", "12k", 0.156, 0.312, 0.5598], ["H", "12k", 0.4492, 0.8984, 0.6809], ["S", "4f", "1/3", "2/3", 0.0254], ["O", "4f", "1/3", "2/3", 0.6118], ["O", "6h", 0.508, 0.016, 0.25], ["O", "12k", 0.101, 0.202, 0.6099], ["O", "12k", 0.2382, 0.4764, 0.0685]], "relaxed_in": "r²SCAN", "starting_structure": "a measured one from the Crystallography Open Database"}, "values": {"static_permittivity": 6.13, "electronic_permittivity": 2.54, "ionic_permittivity": 3.6, "refractive_index": 1.59, "principal_refractive_indices": [1.586, 1.586, 1.606], "birefringence": 0.02, "reflectance_below_the_gap": 0.052, "electronic_polarisability_Å3_per_formula_unit": 27.3, "static_permittivity_tensor": [[6.62, 0, 0], [0, 6.62, 0], [0, 0, 5.16]], "electronic_permittivity_tensor": [[2.52, 0, 0], [0, 2.52, 0], [0, 0, 2.58]], "born_charges_e": [{"site": "Ca", "mean": 2.43, "tensor": [[2.06, 0, 0], [0, 2.49, 0], [0, 0, 2.74]]}, {"site": "Ge", "mean": 3.61, "tensor": [[3.62, 0, 0], [0, 3.62, 0], [0, 0, 3.6]]}, {"site": "H1", "mean": 0.53, "tensor": [[0.33, 0, 0], [0, 0.79, -0.4], [0, -0.21, 0.48]]}, {"site": "H2", "mean": 0.56, "tensor": [[0.37, 0, 0], [0, 0.71, 0.28], [0, 0.33, 0.61]]}, {"site": "S", "mean": 3.68, "tensor": [[3.77, 0, 0], [0, 3.77, 0], [0, 0, 3.51]]}, {"site": "O1", "mean": -1.57, "tensor": [[-1.2, 0, 0], [0, -1.2, 0], [0, 0, -2.31]]}, {"site": "O2", "mean": -1.07, "tensor": [[-1.08, 0, 0], [0, -1.04, 0], [0, 0, -1.1]]}, {"site": "O3", "mean": -1.5, "tensor": [[-1.34, 0, 0], [0, -1.63, -0.11], [0, -0.14, -1.52]]}, {"site": "O4", "mean": -1.58, "tensor": [[-0.92, 0, 0], [0, -2.45, 0.42], [0, 0.46, -1.38]]}], "infrared_active_frequencies_cm-1": [123, 151, 160, 169, 173, 205, 261, 273, 282, 342, 343, 393, 440, 460, 535, 559, 617, 618, 673, 872, 1014, 1053, 1075, 1138, 1171, 1652, 3527, 3551, 3558, 3591], "permittivity_that_each_adds": [0.22, 0.79, 0.13, 0.03, 0.13, 0.57, 0.04, 0.46, 0.04, 0.08, 0.15, 0.19, 0.08, 0.0, 0.1, 0.02, 0.03, 0.02, 0.19, 0.02, 0.0, 0.0, 0.02, 0.1, 0.13, 0.02, 0.01, 0.0, 0.02, 0.01], "other_optical_frequencies_cm-1": [61, 85, 88, 89, 92, 100, 112, 117, 124, 128, 130, 130, 133, 137, 151, 153, 156, 160, 171, 171, 190, 205, 211, 218, 220, 222, 223, 244, 250, 252, 255, 259, 261, 269, 270, 272, 280, 283, 296, 307, 353, 369, 371, 377, 381, 394, 400, 424, 440, 447, 450, 457, 461, 478, 511, 579, 580, 580, 586, 601, 616, 621, 621, 622, 623, 633, 649, 652, 708, 720, 721, 751, 756, 760, 787, 826, 843, 853, 1015, 1015, 1015, 1043, 1055, 1061, 1065, 1065, 1069, 1149, 1154, 1155, 1158, 1167, 1212, 1659, 1699, 1700, 3516, 3516, 3528, 3543, 3548, 3554, 3556, 3556, 3558, 3592, 3599, 3610], "highest_polar_longitudinal_frequency_cm-1": 3623}, "measured": ["Measured on Ca3Ge(SO4)2(OH)6(H2O)3 (schaurteite): refractive index 1.569 (at 589 nm)."], "ground_state": {"method": "r²SCAN", "program": "dft", "energy_above_hull_meV_per_atom": 0, "magnetic_order": "none"}, "notes_on_the_results": {"notes": ["Of the 3.60 that the ions add to the mean permittivity, 0.79 comes from the vibration at 151 cm⁻¹ (kinetic energy 61% O, 16% Ge and 15% S), 0.57 from that at 205 cm⁻¹ (73% Ca and 19% O) and 0.46 from that at 273 cm⁻¹ (69% Ca and 15% O). The lowest vibration that adds 0.1 or more is at 123 cm⁻¹ (88% O), and adds 0.22. The polar vibrations' mean frequency, weighted by what each adds and taken over inverse squares, is 206 cm⁻¹.", "The lowest optical vibration's kinetic energy is 81% O and 17% Ca, and the highest one's 95% H.", "The structure's symmetry forbids piezoelectricity."], "on_the_method": {"known_error": "In our tests against measurements, in r²SCAN, electronic permittivities of main-group and closed-shell compounds were typically 4% too high (65 crystals), and static ones under 20 were 4% off (85, mostly measured at room temperature), but no tested crystal was molecular or hydrogen-bonded."}}, "run_times": {"this_property": ["r²SCAN DFPT Γ-point phonons, permittivity and Born charges with their ground state (70 atoms, 3×3×3 k-mesh, further k-points of its own for the field's response): 5.2 min on 16 vCPUs (Intel Xeon)."]}}